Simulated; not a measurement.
{"formula": "ZrTi2InC", "space_group": "P4/mmm", "property": "magnetic ground state among collinear orders", "method": {"name": "r²SCAN", "program": "dft", "known_error": "On metals with no moment on V to Ni or in an f shell in our tests, it told rightly whether a magnet has a net moment or is an antiferromagnet in 4 of 7, gave moments to 7 of 18 that have no magnetic order, and made weak magnets' moments several times too large. Its competing phases and elements may have used any of our builds. Put on one zero, their energies agreed within 0.13 meV per atom in nine of ten, but about one magnetic run in fifty ended in another state."}, "notes": ["The moments are spins alone, and a site's is that within a sphere whose radius is about 0.4 of its atom's shortest bond."], "caution": "Some of these results are doubtful; see the notes after them.", "values": {"magnetic_order": "ferromagnetic", "kind_of_order_is_decided_in_this_method": false, "net_moment_μB_per_formula_unit": 1.04, "magnetisation_T": 0.15, "site_moments_μB": {"Zr": 0.07, "Ti": 0.28, "In": -0.03, "C": -0.04}, "spin_polarisation_at_fermi_level_percent": -13, "list_of_orders": [{"order": "parallel spins", "energy_meV_per_magnetic_atom": 0}, {"order": "spins opposed in half of the Ti–Ti pairs at 3.01 Å and half at 4.59 Å", "energy_meV_per_magnetic_atom": 2.8}, {"order": "spins opposed in none of the Ti–Ti pairs at 3.01 Å and all at 4.59 Å", "energy_meV_per_magnetic_atom": 12.1}, {"order": "spins opposed in all of the Ti–Ti pairs at 3.01 Å and none at 4.59 Å", "energy_meV_per_magnetic_atom": 12.3}]}, "structure": {"cell": {"a": 4.25, "c": 4.585}, "sites": [["Zr", "1a", 0, 0, 0], ["Ti", "2e", 0, 0.5, 0.5], ["In", "1c", 0.5, 0.5, 0], ["C", "1b", 0, 0, 0.5]], "relaxed_in": "r²SCAN", "starting_structure": "a calculated one from the Alexandria database"}, "ground_state": {"method": "r²SCAN", "program": "dft", "energy_above_hull_meV_per_atom": 27}, "notes_on_the_results": {"notes": ["By their coarse meshes of k-points, the list's energies can be several meV off.", "The polarisation is averaged over about 0.1 eV, and is negative since it favours the minority spin.", "The magnetic order is undecided, since the lowest states are too close to rank with confidence. One of them has a net moment of 0.5 μB per formula unit, and the values are for another. DFT often gives a metal weak moments that the real one lacks, so this one's may not be real.", "This is the lowest state found from eight collinear starts. The list's distances and energies, per Ti, are from rougher runs with fewer k-points, on the structure relaxed from parallel spins. With the two compared states relaxed and with the full k-points, the best other state lies 2.6 meV per Ti higher. The list leaves out further states, from +19.1 up."]}}